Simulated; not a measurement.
{"material": "amorphous SiO₂/largely crystalline HfO₂ with an oxide layer of 50% Sc and 50% Ta, at 10.9×10¹⁴ cations/cm²", "family": "thinner and thicker dipole layers between amorphous silica and largely crystalline hafnia", "design": {"dopant": "Ta", "codopant": "Sc", "share": 50, "cations": 12}, "added_cations_1e14_per_cm2": {"Sc": 5.44, "Ta": 5.44}, "method": "Learned potentials made this structure. NEP89 quenched the two films, and PET-MAD relaxed them, and then, with every mass set to 25 u, melted the middle of the stack at 5000 K, held it at 3200 K for 4.5 ps, cooled it to 1400 K in 9 ps and then to 100 K, and relaxed it. r²SCAN at 500 eV (PAW, Γ point, dipole correction) then relaxed it for up to 12 steps, towards 0.12 eV/Å. Atoms tagged 0 stayed where the potentials put them, and those tagged 2 moved as one body. The undoped stacks' and crystalline oxides' values were calculated beforehand in the DFT code, with the same PAW files. A threshold shift is the vacuum step of a blank, which is the same stack with a layer of HfO₂, less this stack's. The blank's layer has as many cations as this one. What HSE06 adds to the blank is taken from a blank with eight. No cell was tested for whether bonds still join the silica to the hafnia.", "check_against_measurements": "At this dose the method failed its check. With La, Al and Y, mean shifts from the blank were 0.37 V off, where predicting no shift gives 0.29, though the three came out in the measured order. From the stack with no layer, which wasn't the check's zero, they were 0.20 V off. The measured values were interpolated or scaled from other doses, and the other elements and quantities are unchecked at this one. Measured with Sc alone, in other stacks: −0.05 V for a whole film of its oxide, with fixed charge taken out (Adachi et al., ECS Transactions 11(4), 157, 2007). Measured with Ta alone, in other stacks: about +0.1 V from a cap of unknown dose (Sato et al., VLSI Symposium 2008).", "limits": "There is no silicon channel, gate metal or fixed charge, and the layer was put at the interface by hand. The potentials have no explicit long-range electrostatics. PET-MAD's energies favour large dipoles more than r²SCAN's do, so it probably exaggerates differences between layers. The slab's free faces can set its gap. The melt's height is fixed by an assumed volume for each oxide, which the added thickness mostly repeats.", "note": "This is one small glass. Its step scatters from glass to glass by 0.6 to 1.2 V, depending on the layer, so only the mean of many is a prediction. A state's shares are as the DFT code divides it among the atoms, and another division would give other shares.", "zero_of_the_shifts": "The blank only adds HfO₂ to HfO₂, which should shift nothing, yet its vacuum step lies 0.41 ± 0.05 V from that of the stack with no layer, for an unknown cause. So the zero of these shifts is unsure by about that much, and those from the blank were mostly more negative than the measured ones. This layer's mean shift is negative from the blank and positive from the stack with no layer, so the calculation doesn't show which way it moves a threshold.", "threshold_shift_of_all_cells_V": {"mean": -0.111, "standard_error": 0.075, "cells": 128, "mean_from_the_stack_with_no_layer": 0.299}, "r2SCAN": {"vacuum_step_hafnia_less_silica_eV": -0.734, "slab_gap_eV": 3.654, "highest_filled_state_shares": {"Si": 0.0, "O": 0.95, "Hf": 0.05, "Ta": 0.0, "Sc": 0.0}, "lowest_empty_state_shares": {"Si": 0.01, "O": 0.36, "Hf": 0.04, "Ta": 0.48, "Sc": 0.11}, "threshold_shift_V": -1.827, "largest_force_left_eV_per_angstrom": 0.092, "dopants": {"Sc": {"effective_coordination_number": 4.69, "oxygen_bond_angstrom": 2.061, "share_of_its_oxygens_on_Si": 0.52, "share_of_its_oxygens_on_Hf": 0.36}, "Ta": {"effective_coordination_number": 5.58, "oxygen_bond_angstrom": 1.979, "share_of_its_oxygens_on_Si": 0.14, "share_of_its_oxygens_on_Hf": 0.61}}, "Si_O_Si_bridges": 41, "oxygens_on_one_Si": 15, "O_O_bonds": 0}, "structure_from_the_learned_potentials": {"cell_angstrom": [10.5, 10.5, 30.0], "elements": "Si O O O O O Si Si Si O O Si O O O O Si O Si O O Si Si O O O Si O O Si O O Si Si O Si O Si O O Si Si Si O O O O O Si O O O O O O O O O Si O O O Si O Si O Si O O O Si O Hf Hf Hf O O O O O O O O O O O O Hf Hf Hf O O Hf Hf Hf O Hf Hf O Hf Hf O O O O O Hf O O O Hf Hf O Hf O O O Hf O Hf O O O O O O O O Hf O O O O O O Hf Hf Hf O Hf O O O O O Ta Ta O O Sc O O Ta Ta O Sc O O Sc Ta O O O O O O O Sc O O O O O Sc Ta O O O O Sc", "tags": "111000101110100101011000000101000111100011001001010100101011011010010101222211222112211111121122212121211122111121112212211112222212212122211122111111111111111111111111111111111111", "positions_angstrom": [[0.98, 7.57, 11.826], [9.414, 5.056, 9.589], [8.623, 1.32, 15.632], [1.648, 9.165, 5.454], [3.771, 7.743, 5.076], [7.476, 1.032, 5.717], [3.411, 0.577, 11.008], [8.667, 5.42, 8.13], [7.45, 6.266, 13.369], [1.816, 0.507, 11.261], [6.046, 3.56, 10.955], [5.131, 8.196, 5.863], [8.818, 6.254, 14.288], [7.151, 5.95, 8.01], [3.136, 3.356, 7.019], [6.482, 9.018, 10.02], [9.757, 3.975, 6.108], [0.581, 6.836, 13.206], [4.71, 3.02, 6.991], [7.136, 2.172, 13.062], [1.614, 4.381, 9.199], [0.182, 9.459, 6.07], [2.316, 7.725, 5.772], [6.136, 0.165, 7.739], [9.752, 8.157, 5.733], [8.655, 4.036, 7.296], [6.038, 0.501, 6.18], [0.123, 8.945, 11.725], [9.465, 2.635, 5.303], [0.454, 5.069, 10.22], [4.958, 1.707, 6.053], [1.26, 6.576, 5.353], [10.224, 6.617, 5.918], [3.773, 7.254, 11.334], [6.89, 9.722, 12.625], [5.338, 2.442, 10.073], [6.477, 6.685, 14.634], [5.891, 5.716, 7.021], [1.317, 1.88, 8.321], [0.708, 3.971, 6.825], [5.729, 10.308, 9.296], [6.287, 3.441, 12.589], [0.189, 0.71, 8.48], [9.818, 6.382, 7.489], [9.784, 0.711, 12.556], [0.458, 9.828, 7.646], [9.933, 0.17, 5.354], [6.231, 1.103, 10.155], [9.016, 1.282, 6.07], [1.238, 8.418, 16.047], [6.062, 6.858, 5.847], [10.193, 0.393, 9.96], [9.345, 1.273, 7.691], [4.539, 5.926, 7.913], [3.747, 7.566, 9.752], [2.402, 7.455, 7.382], [7.513, 7.253, 12.05], [9.585, 5.311, 5.18], [0.24, 0.05, 11.446], [3.704, 5.694, 11.624], [4.741, 8.423, 7.434], [2.524, 8.069, 11.948], [5.347, 0.692, 16.233], [5.104, 2.772, 8.536], [6.587, 8.527, 11.588], [5.697, 9.625, 5.357], [1.774, 3.389, 7.89], [0.789, 4.323, 11.636], [5.662, 4.224, 6.422], [4.776, 3.403, 13.189], [3.788, 7.325, 8.189], [4.096, 10.342, 9.678], [4.375, 4.656, 24.484], [7.875, 9.909, 24.502], [6.124, 1.992, 23.387], [7.875, 0.877, 23.11], [1.087, 0.499, 19.859], [4.505, 9.947, 17.012], [6.126, 8.614, 24.871], [4.376, 3.403, 22.899], [7.878, 8.658, 22.917], [4.956, 7.686, 18.921], [4.146, 0.196, 12.351], [6.122, 5.803, 24.917], [6.121, 0.558, 24.923], [2.509, 7.45, 21.282], [9.363, 1.978, 21.034], [8.15, 0.597, 13.732], [4.564, 0.8, 20.66], [8.09, 10.034, 16.757], [9.912, 0.088, 17.461], [4.375, 0.876, 23.102], [6.247, 5.939, 19.45], [9.816, 5.893, 20.111], [4.374, 9.91, 24.499], [0.874, 0.877, 23.103], [0.874, 4.658, 24.49], [7.862, 8.719, 20.614], [4.377, 8.656, 22.916], [2.849, 4.355, 20.732], [7.873, 4.656, 24.488], [10.384, 5.614, 18.229], [2.625, 0.56, 24.92], [2.62, 3.774, 18.804], [3.912, 4.698, 15.98], [9.698, 7.464, 21.312], [2.626, 7.246, 23.396], [9.621, 3.364, 24.863], [6.361, 3.852, 18.975], [2.538, 6.477, 17.778], [4.376, 8.119, 20.762], [1.129, 9.06, 20.846], [9.628, 8.616, 24.873], [0.214, 1.686, 16.144], [1.094, 5.52, 15.851], [8.291, 2.192, 18.795], [7.875, 6.132, 23.104], [9.624, 1.995, 23.391], [5.842, 9.74, 20.686], [9.626, 7.247, 23.398], [2.626, 5.805, 24.917], [1.284, 0.391, 14.964], [4.434, 5.471, 20.329], [9.677, 9.88, 20.834], [8.116, 4.928, 20.498], [2.626, 3.364, 24.855], [0.87, 3.404, 22.905], [9.626, 0.559, 24.924], [2.625, 1.993, 23.386], [7.874, 3.404, 22.902], [4.075, 1.379, 18.86], [9.624, 5.804, 24.917], [0.876, 6.129, 23.103], [6.619, 0.81, 17.362], [0.875, 8.655, 22.916], [7.695, 3.016, 20.612], [0.875, 9.911, 24.498], [6.125, 7.247, 23.396], [6.124, 3.362, 24.856], [7.014, 2.934, 17.356], [6.23, 7.26, 21.255], [1.036, 5.054, 20.638], [4.376, 6.129, 23.099], [2.625, 8.617, 24.87], [2.848, 2.266, 20.96], [2.609, 9.916, 15.883], [0.748, 7.121, 17.502], [7.989, 7.174, 19.332], [2.144, 2.756, 16.524], [4.961, 9.661, 13.731], [0.321, 2.235, 18.254], [0.687, 8.111, 19.083], [2.406, 4.678, 16.946], [7.656, 6.405, 16.204], [6.979, 8.305, 16.695], [3.772, 2.918, 14.902], [3.938, 0.77, 15.077], [3.133, 9.814, 20.726], [10.137, 7.923, 14.694], [2.186, 1.76, 18.782], [0.796, 6.651, 10.496], [7.121, 4.785, 12.896], [9.403, 7.306, 16.549], [5.066, 8.026, 12.031], [2.292, 3.764, 13.763], [2.099, 0.323, 17.475], [10.326, 3.157, 14.919], [2.974, 3.939, 11.964], [8.13, 9.987, 18.998], [7.915, 4.535, 16.473], [5.359, 2.404, 16.207], [8.868, 9.392, 14.797], [6.068, 2.042, 21.266], [5.022, 7.925, 16.957], [9.634, 0.768, 19.372], [6.334, 0.016, 15.038], [3.784, 2.214, 10.717], [6.128, 6.09, 17.376], [3.81, 8.575, 15.059], [0.503, 4.639, 13.941]]}, "structure_after_r2SCAN": {"cell_angstrom": [10.5, 10.5, 30.0], "elements": "Si O O O O O Si Si Si O O Si O O O O Si O Si O O Si Si O O O Si O O Si O O Si Si O Si O Si O O Si Si Si O O O O O Si O O O O O O O O O Si O O O Si O Si O Si O O O Si O Hf Hf Hf O O O O O O O O O O O O Hf Hf Hf O O Hf Hf Hf O Hf Hf O Hf Hf O O O O O Hf O O O Hf Hf O Hf O O O Hf O Hf O O O O O O O O Hf O O O O O O Hf Hf Hf O Hf O O O O O Ta Ta O O Sc O O Ta Ta O Sc O O Sc Ta O O O O O O O Sc O O O O O Sc Ta O O O O Sc", "tags": "111000101110100101011000000101000111100011001001010100101011011010010101222211222112211111121122212121211122111121112212211112222212212122211122111111111111111111111111111111111111", "positions_angstrom": [[1.035, 7.629, 11.75], [9.42, 5.083, 9.58], [8.616, 1.498, 15.504], [1.648, 9.165, 5.454], [3.771, 7.743, 5.076], [7.476, 1.032, 5.717], [3.426, 0.617, 10.961], [8.667, 5.42, 8.13], [7.495, 6.385, 13.207], [1.834, 0.585, 11.216], [6.09, 3.64, 10.846], [5.131, 8.196, 5.863], [8.856, 6.405, 14.117], [7.151, 5.95, 8.01], [3.136, 3.356, 7.019], [6.489, 9.044, 9.934], [9.757, 3.975, 6.108], [0.644, 6.869, 13.103], [4.71, 3.02, 6.991], [7.168, 2.294, 12.931], [1.629, 4.412, 9.172], [0.182, 9.459, 6.07], [2.316, 7.725, 5.772], [6.136, 0.165, 7.739], [9.752, 8.157, 5.733], [8.655, 4.036, 7.296], [6.038, 0.501, 6.18], [0.178, 9.018, 11.785], [9.465, 2.635, 5.303], [0.469, 5.136, 10.172], [4.958, 1.707, 6.053], [1.26, 6.576, 5.353], [10.224, 6.617, 5.918], [3.825, 7.305, 11.31], [6.943, 9.79, 12.52], [5.37, 2.467, 10.06], [6.51, 6.864, 14.429], [5.891, 5.716, 7.021], [1.317, 1.88, 8.321], [0.708, 3.971, 6.825], [5.718, 10.341, 9.277], [6.312, 3.56, 12.482], [0.189, 0.71, 8.48], [9.818, 6.382, 7.489], [9.83, 0.845, 12.496], [0.458, 9.828, 7.646], [9.933, 0.17, 5.354], [6.24, 1.118, 10.154], [9.016, 1.282, 6.07], [1.286, 8.556, 15.833], [6.062, 6.858, 5.847], [10.196, 0.364, 9.947], [9.345, 1.273, 7.691], [4.539, 5.926, 7.913], [3.782, 7.621, 9.732], [2.402, 7.455, 7.382], [7.592, 7.33, 11.867], [9.585, 5.311, 5.18], [0.274, 0.118, 11.437], [3.741, 5.749, 11.567], [4.741, 8.423, 7.434], [2.571, 8.134, 11.888], [5.378, 0.832, 16.089], [5.104, 2.772, 8.536], [6.632, 8.592, 11.496], [5.697, 9.625, 5.357], [1.774, 3.389, 7.89], [0.792, 4.404, 11.58], [5.662, 4.224, 6.422], [4.802, 3.503, 13.059], [3.788, 7.325, 8.189], [4.085, 10.389, 9.618], [4.355, 4.831, 24.201], [7.856, 10.084, 24.219], [6.105, 2.167, 23.104], [7.855, 1.052, 22.826], [1.091, 0.642, 19.661], [4.534, 10.086, 16.851], [6.107, 8.79, 24.588], [4.356, 3.578, 22.616], [7.859, 8.833, 22.633], [4.964, 7.825, 18.662], [4.178, 0.197, 12.27], [6.103, 5.979, 24.633], [6.102, 0.733, 24.64], [2.502, 7.614, 21.006], [9.373, 2.158, 20.8], [8.167, 0.728, 13.629], [4.612, 0.932, 20.395], [8.102, 10.186, 16.616], [9.951, 0.252, 17.269], [4.355, 1.051, 22.819], [6.268, 6.096, 19.187], [9.866, 6.079, 19.819], [4.355, 10.086, 24.216], [0.855, 1.052, 22.819], [0.855, 4.833, 24.206], [7.876, 8.855, 20.361], [4.358, 8.831, 22.632], [2.874, 4.532, 20.516], [7.854, 4.831, 24.204], [10.41, 5.717, 17.944], [2.605, 0.736, 24.637], [2.651, 3.935, 18.602], [3.96, 4.818, 15.789], [9.668, 7.634, 21.041], [2.607, 7.421, 23.113], [9.602, 3.539, 24.579], [6.42, 4.022, 18.714], [2.588, 6.609, 17.576], [4.373, 8.268, 20.482], [1.122, 9.212, 20.584], [9.608, 8.792, 24.589], [0.262, 1.834, 15.991], [1.158, 5.657, 15.648], [8.337, 2.355, 18.561], [7.856, 6.307, 22.821], [9.604, 2.17, 23.108], [5.869, 9.884, 20.41], [9.607, 7.422, 23.114], [2.607, 5.98, 24.634], [1.367, 0.567, 14.807], [4.449, 5.627, 20.071], [9.68, 10.047, 20.614], [8.182, 5.105, 20.239], [2.606, 3.54, 24.571], [0.851, 3.579, 22.622], [9.606, 0.735, 24.64], [2.605, 2.168, 23.102], [7.855, 3.58, 22.619], [4.119, 1.583, 18.62], [9.605, 5.98, 24.634], [0.857, 6.304, 22.82], [6.63, 0.955, 17.222], [0.856, 8.83, 22.632], [7.713, 3.208, 20.355], [0.855, 10.086, 24.215], [6.106, 7.422, 23.112], [6.104, 3.538, 24.573], [7.088, 3.081, 17.11], [6.234, 7.413, 20.978], [1.069, 5.244, 20.375], [4.357, 6.304, 22.815], [2.605, 8.792, 24.586], [2.822, 2.409, 20.694], [2.651, 10.065, 15.754], [0.798, 7.228, 17.258], [7.99, 7.334, 19.035], [2.202, 2.883, 16.343], [5.038, 9.705, 13.651], [0.378, 2.408, 18.076], [0.645, 8.179, 18.865], [2.456, 4.808, 16.752], [7.713, 6.578, 16.001], [7.027, 8.45, 16.483], [3.799, 3.011, 14.772], [3.995, 0.876, 14.918], [3.154, 9.966, 20.409], [10.187, 8.102, 14.49], [2.222, 1.92, 18.636], [0.816, 6.732, 10.407], [7.148, 4.9, 12.775], [9.466, 7.466, 16.322], [5.132, 8.06, 11.981], [2.309, 3.819, 13.634], [2.134, 0.436, 17.335], [10.33, 3.29, 14.789], [2.994, 3.991, 11.864], [8.156, 10.141, 18.781], [7.956, 4.712, 16.251], [5.427, 2.536, 15.993], [8.922, 9.557, 14.655], [6.076, 2.219, 20.984], [5.055, 8.033, 16.714], [9.656, 0.935, 19.173], [6.39, 0.137, 14.912], [3.817, 2.248, 10.694], [6.142, 6.245, 17.123], [3.86, 8.665, 14.944], [0.533, 4.745, 13.794]]}, "run_times": ["melt and quench of 2 cells with the learned potential PET-MAD, 64 runs (180 atoms): 2,666 to 7,675 s each on 4 vCPUs (AMD EPYC, Intel Xeon).", "r²SCAN relaxation, 128 runs (180 atoms): 144 to 955 s each on 16 vCPUs (AMD EPYC, Intel Xeon).", "HSE06 single point, 4 runs (180 atoms): 532 to 933 s each on 16 vCPUs (AMD EPYC)."]}